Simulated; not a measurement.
{"formula": "Ca2Al2Sn2O9", "space_group": "Pbcn", "property": "self-trapping of a carrier as a small polaron", "of": {"carrier": "electron"}, "method": {"name": "r²SCAN supercell at one k-point, searched from several distortions in PBEsol, with the carrier's self-interaction avoided by taking its energy from an orbital of the distorted, neutral cell and its forces from a run with a twentieth of it, and corrected for the cell's size", "program": "VASP 6.6.1, with our DFT code for the permittivities, and pydefect 0.10.1 for the correction", "known_error": "In 34 cases in oxides and halides, of which only three were free holes, it agreed with measurement on whether a carrier traps itself."}, "notes": ["A starting distortion around a single atom was calculated for Sn, and for no other element.", "Only a few of the crystal's bonds and sites were distorted, so a trap elsewhere isn't ruled out.", "The values leave out spin–orbit coupling.", "The remaining notes are on the crystal's structure and ground state.", "The gap in r²SCAN is typically 20 to 30% too narrow, by our tests."], "values": {"trapping_energy_eV": 0.0}, "structure": {"cell": {"a": 8.995, "b": 5.5, "c": 14.914}, "sites": [["Ca", "8d", 0.0669, 0.1376, 0.1459], ["Al", "8d", 0.1568, 0.3093, 0.5286], ["Sn", "8d", 0.1554, 0.3661, 0.834], ["O", "4c", 0, 0.4732, 0.25], ["O", "8d", 0.0146, 0.2279, 0.9259], ["O", "8d", 0.1618, 0.3089, 0.4095], ["O", "8d", 0.1674, 0.0353, 0.7723], ["O", "8d", 0.2271, 0.4199, 0.0717]], "relaxed_in": "r²SCAN", "starting_structure": "a measured one from the Crystallography Open Database"}, "ground_state": {"method": "r²SCAN", "program": "our DFT code", "energy_above_hull_meV_per_atom": 0, "magnetic_order": "none"}, "notes_on_the_results": {"notes": ["The supercell has 120 atoms, and its images lie 10.5 Å apart. In that cell, at one mean-value k-point, away from Γ, VASP relaxed two starting distortions with PBEsol, and then with r²SCAN the lowest that stayed localised and the likeliest that didn't. In r²SCAN, at that k-point, the undistorted cell's lowest empty orbital is 52% on O and 41% on Sn, counting only what lies within spheres about the atoms, which would miss much of it if it is s-like.", "No self-trapped electron was found. Held on a single Sn (one with 6 O neighbours), it costs 0.27 eV more than a free electron at the conduction-band bottom, and is on the verge of spreading out. So the trapping energy is given as 0. A large polaron, wider than the cell, isn't ruled out."]}, "run_times": {"this_property": ["Our DFT code, r²SCAN DFPT Γ-point phonons, permittivity and Born charges with their ground state (60 atoms, 12 k-points, further k-points of its own for the field's response): 10 s on one H100 GPU.", "pydefect, finite-size charge corrections, 4 runs: 3 to 4 s each on 4 vCPUs (AMD EPYC), summing to 14 s."]}}